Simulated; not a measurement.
{"material": "amorphous P₀.₉Ti₀.₁O₂.₄₅ on Ge₇Sn", "family": "amorphous insulators on silicon, germanium and other cubic channels", "design": {"channel": "Ge7Sn", "host": "P", "guest": "Ti", "share": 0.1, "nitrogen": 0}, "what": "one periodic stack of amorphous P₀.₉Ti₀.₁O₂.₄₅ and Ge₇Sn(001), with two interfaces", "formula": "Sn12Ti4Ge76O114P36", "method": "A stack is periodic, with two abrupt interfaces on Ge₇Sn(001), and has no native oxide, interlayer, hydrogen or fixed charge. The insulator has just enough extra anions to take the electrons of the faces' cut bonds. The channel is an unstrained, ordered cell of eight atoms, and not a random alloy. The insulator was melted and quenched between the faces by the learned potential PET-MAD, with every mass set to 25 u, under restraints that keep the channel whole, its back bonds free of anions, the anions apart and the film unpolarised. Then r²SCAN relaxed it for up to about eight steps at one k-point, with the channel's inner planes held, and lined up the two sides by the potentials at their atoms. The insulator's edges are medians over 6 cells of the glass alone, which PET-MAD quenched and r²SCAN relaxed. They are from PBE0 with 1/ε∞ of exact exchange, in one snapshot of PET-MAD's zero-point and 300 K vibrations. The channel's edges are HSE06's at r²SCAN's lattice, with the valence edge raised as spin–orbit coupling raises r²SCAN's. The code is our DFT code, but for the channel's lattice and spin–orbit shift and the glass's ε∞, which are VASP's.", "check_against_measurements": {"summary": "This method failed its check, against internal photoemission from one group on 12 channels and photoemission from seven groups on silicon. Between channels, a change in the insulator's conduction edge over the channel's valence edge was 0.68 eV off (root mean square), where 0.5 was allowed and predicting no change gives 0.70. A change of insulator was 0.69 eV off for electrons, against 0.64, and 0.87 for holes, against 0.92. Without silica, both were about twice as far off as predicting no change. Against internal photoemission, the conduction edges of insulators other than silica lay 0.5 eV too low on silicon, on average, and 0.5 eV too high on germanium. Barriers for holes were 0.7 eV too high on average, and Al₂O₃'s and HfO₂'s on silicon 0.9 to 2.3 eV too high. Nine of the alloy channels weren't compared, SiGe among them. The channel's gap, which the barrier for electrons subtracts, is unchecked, as are the density, the permittivity and the bonds.", "properties": {}}, "caveats": ["The potential feels no long-range field, and it sets where the ions near the interface end up, and so the interface's dipole. Melting eight pairs again in r²SCAN moved their mean barriers by up to 0.7 eV, and the standard errors leave that out.", "A stack has a gap if r²SCAN gives it over 0.3 eV at its one k-point. The others are averaged in, and the mean is unsound if they are the majority.", "By our own rule, a cell is partly crystallised if its cations' strongest Bragg peak is over half a perfect crystal's. Glassy ones have 0.15 to 0.4 of it, and some lie between.", "The hybrid's gaps of these glasses can miss those of real films by about 2 eV either way. Silica's is 9.9 eV against a measured 8.9 (Afanas'ev and Stesmans, 2000)."], "caution": "Some of these results are doubtful; see the notes after them.", "this_stack": {"electron_barrier_ev": null, "hole_barrier_ev": null, "r2scan_gap_at_one_k_point_ev": 0.135}, "mean_of_all_stacks": {"electron_barrier_ev": null, "hole_barrier_ev": null, "percent_with_a_gap": 40.0}, "partly_crystallised": false, "strongest_bragg_peak_of_the_cations": 0.202, "mean_atom_of_the_channel_faces": {"bonds_to_insulator_anions": 2.188, "bonds_to_insulator_cations": 0.062, "bonds_along_the_face": 0.0, "share_with_under_four_bonds": 0.062}, "largest_force_left_ev_angstrom": 0.266, "quench_ps": 13.8, "structure_from_learned_potential": {"lattice_angstrom": [[11.592, 0.0, 0.0], [0.0, 11.592, 0.0], [0.0, 0.0, 39.19]], "sites_fractional": [["Ge", 0.042, 0.9706, 0.3811], ["Ge", 0.295, 0.3141, 0.3758], ["Ge", 0.0368, 0.5126, 0.3717], ["Ge", 0.2323, 0.7162, 0.371], ["Ge", 0.5467, 0.0212, 0.3683], ["Ge", 0.7363, 0.2351, 0.3648], ["Ge", 0.5413, 0.4774, 0.3765], ["Ge", 0.7028, 0.7178, 0.373], ["Ge", 0.1404, 0.38, 0.3336], ["Sn", 0.3688, 0.1268, 0.3406], ["Ge", 0.1277, 0.8548, 0.3337], ["Sn", 0.398, 0.6135, 0.3364], ["Ge", 0.629, 0.3685, 0.3289], ["Sn", 0.899, 0.1031, 0.3431], ["Ge", 0.6335, 0.8716, 0.3312], ["Sn", 0.8716, 0.6192, 0.3383], ["Ge", 0.0073, 0.2502, 0.2995], ["Ge", 0.2448, 0.9942, 0.2985], ["Ge", 0.9956, 0.7474, 0.2966], ["Ge", 0.2547, 0.5039, 0.2957], ["Ge", 0.4947, 0.2468, 0.2965], ["Ge", 0.7597, 0.0001, 0.2967], ["Ge", 0.5024, 0.7573, 0.2954], ["Ge", 0.7497, 0.4978, 0.2956], ["Ge", 0.125, 0.125, 0.26], ["Ge", 0.375, 0.375, 0.26], ["Ge", 0.125, 0.625, 0.26], ["Ge", 0.375, 0.875, 0.26], ["Ge", 0.625, 0.125, 0.26], ["Ge", 0.875, 0.375, 0.26], ["Ge", 0.625, 0.625, 0.26], ["Ge", 0.875, 0.875, 0.26], ["Ge", 0.0041, 0.9959, 0.2243], ["Ge", 0.2459, 0.2541, 0.2243], ["Ge", 0.0041, 0.4959, 0.2243], ["Ge", 0.2459, 0.7541, 0.2243], ["Ge", 0.5041, 0.9959, 0.2243], ["Ge", 0.7459, 0.2541, 0.2243], ["Ge", 0.5041, 0.4959, 0.2243], ["Ge", 0.7459, 0.7541, 0.2243], ["Ge", 0.125, 0.375, 0.1861], ["Sn", 0.375, 0.125, 0.1861], ["Ge", 0.125, 0.875, 0.1861], ["Sn", 0.375, 0.625, 0.1861], ["Ge", 0.625, 0.375, 0.1861], ["Sn", 0.875, 0.125, 0.1861], ["Ge", 0.625, 0.875, 0.1861], ["Sn", 0.875, 0.625, 0.1861], ["Ge", 0.0041, 0.2541, 0.1479], ["Ge", 0.2459, 0.9959, 0.1479], ["Ge", 0.0041, 0.7541, 0.1479], ["Ge", 0.2459, 0.4959, 0.1479], ["Ge", 0.5041, 0.2541, 0.1479], ["Ge", 0.7459, 0.9959, 0.1479], ["Ge", 0.5041, 0.7541, 0.1479], ["Ge", 0.7459, 0.4959, 0.1479], ["Ge", 0.125, 0.125, 0.1121], ["Ge", 0.375, 0.375, 0.1121], ["Ge", 0.125, 0.625, 0.1121], ["Ge", 0.375, 0.875, 0.1121], ["Ge", 0.625, 0.125, 0.1121], ["Ge", 0.875, 0.375, 0.1121], ["Ge", 0.625, 0.625, 0.1121], ["Ge", 0.875, 0.875, 0.1121], ["Ge", 0.0126, 0.9916, 0.0771], ["Ge", 0.2508, 0.2524, 0.0754], ["Ge", 0.0046, 0.4957, 0.0779], ["Ge", 0.2501, 0.7457, 0.0753], ["Ge", 0.5082, 0.9989, 0.075], ["Ge", 0.7428, 0.2578, 0.075], ["Ge", 0.5086, 0.4926, 0.0747], ["Ge", 0.749, 0.7508, 0.0773], ["Ge", 0.1266, 0.3812, 0.0414], ["Sn", 0.3811, 0.1252, 0.0327], ["Ge", 0.12, 0.8624, 0.0382], ["Sn", 0.3563, 0.5928, 0.0353], ["Ge", 0.6134, 0.3604, 0.0326], ["Sn", 0.8857, 0.1265, 0.0411], ["Ge", 0.633, 0.8698, 0.0396], ["Sn", 0.8737, 0.6186, 0.0392], ["Ge", 0.9698, 0.2714, 0.9934], ["Ge", 0.2565, 0.9627, 0.9969], ["Ge", 0.9831, 0.7517, 0.9954], ["Ge", 0.2261, 0.4561, 0.9883], ["Ge", 0.5205, 0.217, 0.9793], ["Ge", 0.7887, 0.9604, 0.004], ["Ge", 0.4784, 0.7701, 0.0078], ["Ge", 0.7673, 0.4739, 0.9981], ["O", 0.3142, 0.6921, 0.7833], ["P", 0.8132, 0.9151, 0.4107], ["O", 0.4308, 0.3991, 0.5269], ["O", 0.7651, 0.0175, 0.8413], ["P", 0.6948, 0.8102, 0.8915], ["O", 0.375, 0.5027, 0.7917], ["O", 0.207, 0.0477, 0.5455], ["P", 0.4808, 0.9496, 0.4426], ["O", 0.9912, 0.2141, 0.4038], ["O", 0.5115, 0.7994, 0.5283], ["O", 0.2203, 0.8806, 0.9554], ["P", 0.7644, 0.1391, 0.9503], ["O", 0.4248, 0.0266, 0.5224], ["P", 0.2061, 0.2156, 0.9636], ["O", 0.3491, 0.9708, 0.4403], ["P", 0.0041, 0.3683, 0.6361], ["P", 0.5727, 0.3114, 0.4427], ["O", 0.5033, 0.8405, 0.4653], ["O", 0.608, 0.7263, 0.8716], ["P", 0.389, 0.5994, 0.7654], ["O", 0.8556, 0.6347, 0.812], ["O", 0.6709, 0.7215, 0.4902], ["O", 0.8154, 0.3241, 0.511], ["O", 0.4425, 0.8605, 0.8506], ["O", 0.5178, 0.6452, 0.7639], ["Ti", 0.2957, 0.6073, 0.8256], ["P", 0.2154, 0.5021, 0.624], ["O", 0.6696, 0.2257, 0.9595], ["O", 0.7424, 0.3245, 0.6256], ["P", 0.4723, 0.7546, 0.8677], ["O", 0.7874, 0.9722, 0.3767], ["O", 0.2307, 0.6295, 0.6155], ["O", 0.8306, 0.1221, 0.6212], ["O", 0.4562, 0.7577, 0.5898], ["O", 0.7377, 0.7251, 0.9217], ["O", 0.0233, 0.2501, 0.5022], ["Ti", 0.6933, 0.0741, 0.4764], ["P", 0.6387, 0.4364, 0.6978], ["O", 0.5075, 0.4239, 0.6888], ["O", 0.0764, 0.0955, 0.8394], ["Ti", 0.3858, 0.5229, 0.6818], ["O", 0.9579, 0.0266, 0.7764], ["P", 0.874, 0.2294, 0.8953], ["O", 0.6989, 0.3361, 0.7104], ["O", 0.0172, 0.6817, 0.8789], ["O", 0.1691, 0.9907, 0.4077], ["P", 0.5969, 0.8196, 0.4964], ["O", 0.0457, 0.394, 0.7991], ["O", 0.8466, 0.1333, 0.4824], ["O", 0.2484, 0.2896, 0.42], ["P", 0.8192, 0.6293, 0.9352], ["P", 0.1269, 0.7654, 0.8775], ["O", 0.4345, 0.2756, 0.8887], ["O", 0.1322, 0.8885, 0.7952], ["O", 0.9477, 0.9065, 0.4138], ["O", 0.8083, 0.3319, 0.3955], ["O", 0.8952, 0.3998, 0.9858], ["O", 0.0987, 0.3063, 0.8575], ["O", 0.9456, 0.891, 0.8282], ["P", 0.6416, 0.58, 0.7603], ["O", 0.2457, 0.4778, 0.6621], ["O", 0.9228, 0.7857, 0.7667], ["O", 0.0863, 0.4609, 0.6179], ["P", 0.8127, 0.9049, 0.834], ["O", 0.7819, 0.236, 0.5679], ["O", 0.8998, 0.8765, 0.9852], ["O", 0.7297, 0.0199, 0.964], ["O", 0.0017, 0.1748, 0.8992], ["O", 0.1231, 0.6987, 0.9745], ["P", 0.9959, 0.5521, 0.8903], ["O", 0.5108, 0.4988, 0.5787], ["O", 0.6924, 0.4918, 0.6628], ["O", 0.6223, 0.1473, 0.383], ["O", 0.7863, 0.1323, 0.9102], ["O", 0.6417, 0.3795, 0.5427], ["P", 0.4505, 0.6722, 0.9383], ["O", 0.7552, 0.8302, 0.8055], ["P", 0.5118, 0.3822, 0.5601], ["O", 0.5532, 0.3802, 0.4769], ["O", 0.64, 0.5524, 0.7198], ["O", 0.4222, 0.6394, 0.8536], ["O", 0.4343, 0.7596, 0.9079], ["O", 0.9001, 0.4457, 0.6504], ["O", 0.9429, 0.3082, 0.6037], ["P", 0.7744, 0.4576, 0.633], ["O", 0.1308, 0.6182, 0.3897], ["O", 0.3043, 0.4447, 0.6009], ["O", 0.3256, 0.6871, 0.9581], ["O", 0.3943, 0.4282, 0.3851], ["O", 0.2928, 0.1825, 0.4759], ["O", 0.4549, 0.1338, 0.942], ["O", 0.3578, 0.5733, 0.7279], ["P", 0.9087, 0.2492, 0.4877], ["O", 0.1734, 0.8643, 0.4626], ["O", 0.0737, 0.5056, 0.916], ["O", 0.1985, 0.0866, 0.97], ["O", 0.1942, 0.4887, 0.84], ["P", 0.3189, 0.9918, 0.537], ["O", 0.4733, 0.5533, 0.9294], ["O", 0.6538, 0.4806, 0.7822], ["O", 0.4527, 0.253, 0.435], ["O", 0.0991, 0.8858, 0.8819], ["O", 0.6551, 0.938, 0.5019], ["O", 0.0839, 0.2676, 0.9609], ["O", 0.6062, 0.6127, 0.3902], ["O", 0.435, 0.597, 0.6451], ["O", 0.5995, 0.3984, 0.415], ["O", 0.3553, 0.6469, 0.5487], ["P", 0.2104, 0.7523, 0.9497], ["O", 0.3403, 0.3981, 0.4687], ["O", 0.7705, 0.5311, 0.6033], ["P", 0.0822, 0.4191, 0.8335], ["P", 0.4128, 0.7627, 0.553], ["P", 0.3246, 0.2716, 0.452], ["P", 0.443, 0.4528, 0.49], ["O", 0.2686, 0.2427, 0.9293], ["P", 0.7195, 0.2738, 0.5344], ["P", 0.8247, 0.2353, 0.6064], ["O", 0.2029, 0.7178, 0.8491], ["O", 0.5256, 0.9254, 0.4063], ["Ti", 0.3963, 0.5967, 0.5981], ["O", 0.7609, 0.7906, 0.411], ["O", 0.666, 0.2259, 0.4498], ["P", 0.2309, 0.899, 0.4313], ["O", 0.398, 0.8976, 0.9985], ["O", 0.9202, 0.6798, 0.954], ["O", 0.7612, 0.9803, 0.441], ["O", 0.8483, 0.3403, 0.9108], ["O", 0.193, 0.7176, 0.9122], ["O", 0.0592, 0.2942, 0.6607], ["O", 0.3168, 0.8599, 0.5491], ["P", 0.0278, 0.1898, 0.8583], ["O", 0.2715, 0.2794, 0.9923], ["O", 0.8939, 0.3237, 0.4536], ["O", 0.4533, 0.5761, 0.4861], ["O", 0.5307, 0.7303, 0.965], ["O", 0.8898, 0.2253, 0.8548], ["O", 0.8815, 0.1731, 0.9648], ["O", 0.4909, 0.2752, 0.5781], ["O", 0.5376, 0.0534, 0.4577], ["O", 0.458, 0.3325, 0.9532], ["O", 0.8024, 0.8184, 0.868], ["O", 0.6437, 0.9125, 0.9062], ["P", 0.4117, 0.2481, 0.924], ["P", 0.0148, 0.9304, 0.7933], ["O", 0.7256, 0.6847, 0.7609], ["P", 0.9265, 0.3183, 0.4143], ["O", 0.6595, 0.1729, 0.5185], ["O", 0.9836, 0.4845, 0.8561], ["O", 0.2787, 0.8016, 0.4075], ["P", 0.832, 0.7248, 0.7869], ["O", 0.7432, 0.5505, 0.957], ["O", 0.8635, 0.5653, 0.9025], ["O", 0.9903, 0.436, 0.4098]]}, "structure_after_r2scan": {"lattice_angstrom": [[11.592, 0.0, 0.0], [0.0, 11.592, 0.0], [0.0, 0.0, 39.19]], "sites_fractional": [["Ge", 0.0219, 0.9744, 0.3789], ["Ge", 0.283, 0.311, 0.3722], ["Ge", 0.0304, 0.5151, 0.3699], ["Ge", 0.2197, 0.7228, 0.3694], ["Ge", 0.5419, 0.0234, 0.3676], ["Ge", 0.7266, 0.2375, 0.3639], ["Ge", 0.5282, 0.4892, 0.3711], ["Ge", 0.7015, 0.7236, 0.3723], ["Ge", 0.1348, 0.3837, 0.3321], ["Sn", 0.3638, 0.1249, 0.3403], ["Ge", 0.1148, 0.8577, 0.3329], ["Sn", 0.3888, 0.6253, 0.337], ["Ge", 0.6239, 0.3703, 0.328], ["Sn", 0.895, 0.1165, 0.3413], ["Ge", 0.6303, 0.8756, 0.3313], ["Sn", 0.867, 0.6225, 0.3378], ["Ge", 0.007, 0.2533, 0.2976], ["Ge", 0.2408, 0.9928, 0.2981], ["Ge", 0.9924, 0.7456, 0.2952], ["Ge", 0.2559, 0.5056, 0.2955], ["Ge", 0.4928, 0.2455, 0.2958], ["Ge", 0.7603, 0.0006, 0.2967], ["Ge", 0.5023, 0.7575, 0.2951], ["Ge", 0.748, 0.4966, 0.2949], ["Ge", 0.125, 0.125, 0.26], ["Ge", 0.375, 0.375, 0.26], ["Ge", 0.125, 0.625, 0.26], ["Ge", 0.375, 0.875, 0.26], ["Ge", 0.625, 0.125, 0.26], ["Ge", 0.875, 0.375, 0.26], ["Ge", 0.625, 0.625, 0.26], ["Ge", 0.875, 0.875, 0.26], ["Ge", 0.0041, 0.9959, 0.2243], ["Ge", 0.2459, 0.2541, 0.2243], ["Ge", 0.0041, 0.4959, 0.2243], ["Ge", 0.2459, 0.7541, 0.2243], ["Ge", 0.5041, 0.9959, 0.2243], ["Ge", 0.7459, 0.2541, 0.2243], ["Ge", 0.5041, 0.4959, 0.2243], ["Ge", 0.7459, 0.7541, 0.2243], ["Ge", 0.125, 0.375, 0.1861], ["Sn", 0.375, 0.125, 0.1861], ["Ge", 0.125, 0.875, 0.1861], ["Sn", 0.375, 0.625, 0.1861], ["Ge", 0.625, 0.375, 0.1861], ["Sn", 0.875, 0.125, 0.1861], ["Ge", 0.625, 0.875, 0.1861], ["Sn", 0.875, 0.625, 0.1861], ["Ge", 0.0041, 0.2541, 0.1479], ["Ge", 0.2459, 0.9959, 0.1479], ["Ge", 0.0041, 0.7541, 0.1479], ["Ge", 0.2459, 0.4959, 0.1479], ["Ge", 0.5041, 0.2541, 0.1479], ["Ge", 0.7459, 0.9959, 0.1479], ["Ge", 0.5041, 0.7541, 0.1479], ["Ge", 0.7459, 0.4959, 0.1479], ["Ge", 0.125, 0.125, 0.1121], ["Ge", 0.375, 0.375, 0.1121], ["Ge", 0.125, 0.625, 0.1121], ["Ge", 0.375, 0.875, 0.1121], ["Ge", 0.625, 0.125, 0.1121], ["Ge", 0.875, 0.375, 0.1121], ["Ge", 0.625, 0.625, 0.1121], ["Ge", 0.875, 0.875, 0.1121], ["Ge", 0.0092, 0.997, 0.0768], ["Ge", 0.2532, 0.2513, 0.0758], ["Ge", 0.9985, 0.5025, 0.0783], ["Ge", 0.2501, 0.7467, 0.0763], ["Ge", 0.509, 0.9954, 0.0748], ["Ge", 0.7416, 0.2598, 0.0742], ["Ge", 0.509, 0.4901, 0.0743], ["Ge", 0.7505, 0.7476, 0.0763], ["Ge", 0.1469, 0.4067, 0.0464], ["Sn", 0.3827, 0.1221, 0.0338], ["Ge", 0.1311, 0.8751, 0.041], ["Sn", 0.3535, 0.5921, 0.0369], ["Ge", 0.6149, 0.362, 0.0309], ["Sn", 0.8794, 0.128, 0.0387], ["Ge", 0.6295, 0.8627, 0.038], ["Sn", 0.8727, 0.6191, 0.0352], ["Ge", 0.9485, 0.2573, 0.9863], ["Ge", 0.2595, 0.9712, 0.9992], ["Ge", 0.994, 0.775, 0.0043], ["Ge", 0.2152, 0.4613, 0.9895], ["Ge", 0.5149, 0.2187, 0.9833], ["Ge", 0.7816, 0.9619, 0.002], ["Ge", 0.4724, 0.7611, 0.0057], ["Ge", 0.7624, 0.4734, 0.996], ["O", 0.3008, 0.7177, 0.7808], ["P", 0.7956, 0.9226, 0.4112], ["O", 0.4062, 0.3945, 0.5243], ["O", 0.7341, 0.0111, 0.8394], ["P", 0.6645, 0.8005, 0.8902], ["O", 0.3386, 0.519, 0.785], ["O", 0.2054, 0.0842, 0.5551], ["P", 0.4633, 0.9606, 0.441], ["O", 0.9732, 0.2172, 0.404], ["O", 0.4869, 0.8215, 0.5287], ["O", 0.214, 0.9, 0.9567], ["P", 0.7517, 0.1285, 0.9467], ["O", 0.4019, 0.0483, 0.5201], ["P", 0.1924, 0.2192, 0.965], ["O", 0.3327, 0.9832, 0.4368], ["P", 0.9711, 0.3852, 0.6369], ["P", 0.5501, 0.3252, 0.4402], ["O", 0.4803, 0.8559, 0.4659], ["O", 0.5791, 0.7232, 0.8673], ["P", 0.3651, 0.6207, 0.762], ["O", 0.8132, 0.6242, 0.8127], ["O", 0.6456, 0.7363, 0.4916], ["O", 0.7831, 0.3434, 0.5073], ["O", 0.4107, 0.8586, 0.8493], ["O", 0.4977, 0.6547, 0.7614], ["Ti", 0.264, 0.6268, 0.8216], ["P", 0.1845, 0.5136, 0.6231], ["O", 0.6651, 0.2117, 0.9626], ["O", 0.7099, 0.3527, 0.6182], ["P", 0.4439, 0.7516, 0.8653], ["O", 0.7659, 0.9791, 0.3776], ["O", 0.2001, 0.639, 0.6118], ["O", 0.7841, 0.1424, 0.6196], ["O", 0.4495, 0.7637, 0.591], ["O", 0.701, 0.7087, 0.9186], ["O", 0.9934, 0.2713, 0.5047], ["Ti", 0.6729, 0.0876, 0.475], ["P", 0.6081, 0.4515, 0.6915], ["O", 0.4755, 0.4386, 0.6844], ["O", 0.0312, 0.1111, 0.8296], ["Ti", 0.356, 0.5426, 0.6794], ["O", 0.9318, 0.9897, 0.7674], ["P", 0.8441, 0.236, 0.8914], ["O", 0.6729, 0.3505, 0.7011], ["O", 0.9914, 0.7037, 0.8801], ["O", 0.1526, 0.9997, 0.404], ["P", 0.5744, 0.8368, 0.4968], ["O", 0.0044, 0.4298, 0.7941], ["O", 0.8243, 0.1499, 0.4818], ["O", 0.2288, 0.3, 0.4165], ["P", 0.7928, 0.6242, 0.9343], ["P", 0.1014, 0.7864, 0.8761], ["O", 0.4334, 0.2391, 0.8914], ["O", 0.0889, 0.8408, 0.7894], ["O", 0.9305, 0.9173, 0.4135], ["O", 0.7949, 0.3394, 0.3942], ["O", 0.8874, 0.394, 0.9835], ["O", 0.0607, 0.3209, 0.8489], ["O", 0.9122, 0.8803, 0.8246], ["P", 0.6139, 0.581, 0.7557], ["O", 0.2122, 0.4966, 0.6617], ["O", 0.8906, 0.7735, 0.7689], ["O", 0.0555, 0.4733, 0.6172], ["P", 0.7836, 0.8987, 0.8332], ["O", 0.7691, 0.2549, 0.564], ["O", 0.908, 0.8895, 0.9881], ["O", 0.7275, 0.0053, 0.959], ["O", 0.9743, 0.1857, 0.8919], ["O", 0.0941, 0.724, 0.9706], ["P", 0.9779, 0.5703, 0.8891], ["O", 0.4735, 0.509, 0.5752], ["O", 0.6551, 0.5134, 0.6568], ["O", 0.609, 0.1546, 0.3818], ["O", 0.7598, 0.1338, 0.9063], ["O", 0.6149, 0.3916, 0.5426], ["P", 0.4185, 0.6656, 0.9369], ["O", 0.7185, 0.8223, 0.8049], ["P", 0.4826, 0.3894, 0.5586], ["O", 0.5282, 0.4012, 0.4733], ["O", 0.6116, 0.5645, 0.7148], ["O", 0.3925, 0.6384, 0.8495], ["O", 0.4101, 0.75, 0.9054], ["O", 0.8649, 0.4649, 0.6479], ["O", 0.9164, 0.3176, 0.605], ["P", 0.7442, 0.4833, 0.6283], ["O", 0.1226, 0.621, 0.3881], ["O", 0.2748, 0.4539, 0.6012], ["O", 0.2982, 0.6975, 0.9569], ["O", 0.3801, 0.4257, 0.3779], ["O", 0.2647, 0.1919, 0.4726], ["O", 0.4467, 0.1191, 0.9493], ["O", 0.3354, 0.6063, 0.7236], ["P", 0.8839, 0.267, 0.4871], ["O", 0.156, 0.8756, 0.4592], ["O", 0.0624, 0.5251, 0.913], ["O", 0.1681, 0.0988, 0.9781], ["O", 0.169, 0.5007, 0.8331], ["P", 0.3055, 0.0237, 0.5425], ["O", 0.4258, 0.5436, 0.9294], ["O", 0.6236, 0.4769, 0.7756], ["O", 0.4306, 0.264, 0.4338], ["O", 0.0739, 0.9077, 0.8766], ["O", 0.6327, 0.9552, 0.5019], ["O", 0.0739, 0.2784, 0.9588], ["O", 0.6138, 0.612, 0.3881], ["O", 0.402, 0.6179, 0.6433], ["O", 0.5781, 0.4046, 0.4112], ["O", 0.324, 0.6816, 0.5504], ["P", 0.1906, 0.7748, 0.9488], ["O", 0.3141, 0.4069, 0.4667], ["O", 0.7477, 0.5631, 0.6], ["P", 0.0504, 0.4406, 0.8282], ["P", 0.3973, 0.7886, 0.5562], ["P", 0.3006, 0.2809, 0.4491], ["P", 0.4148, 0.4607, 0.4888], ["O", 0.2624, 0.2237, 0.9312], ["P", 0.6947, 0.2892, 0.5324], ["P", 0.7929, 0.2542, 0.6041], ["O", 0.1764, 0.7283, 0.8488], ["O", 0.5152, 0.9298, 0.4061], ["Ti", 0.3625, 0.61, 0.5955], ["O", 0.749, 0.7965, 0.4117], ["O", 0.6431, 0.2408, 0.4493], ["P", 0.2145, 0.9103, 0.4282], ["O", 0.3921, 0.8874, 0.9995], ["O", 0.8779, 0.6825, 0.9558], ["O", 0.7433, 0.9885, 0.4416], ["O", 0.8196, 0.3421, 0.9096], ["O", 0.1717, 0.7501, 0.9109], ["O", 0.0246, 0.3192, 0.6636], ["O", 0.3125, 0.8963, 0.5583], ["P", 0.9895, 0.2036, 0.8504], ["O", 0.2584, 0.2934, 0.9912], ["O", 0.8783, 0.336, 0.4522], ["O", 0.417, 0.585, 0.4897], ["O", 0.5081, 0.7185, 0.9618], ["O", 0.8499, 0.2383, 0.8507], ["O", 0.8758, 0.1606, 0.957], ["O", 0.4646, 0.2844, 0.5779], ["O", 0.5196, 0.0662, 0.4555], ["O", 0.4518, 0.3214, 0.9534], ["O", 0.7737, 0.8142, 0.8672], ["O", 0.6122, 0.9015, 0.9053], ["P", 0.4067, 0.2256, 0.9271], ["P", 0.9724, 0.8864, 0.7848], ["O", 0.7049, 0.6807, 0.7578], ["P", 0.9126, 0.3251, 0.4131], ["O", 0.6345, 0.1869, 0.5175], ["O", 0.9655, 0.5092, 0.8538], ["O", 0.2655, 0.8126, 0.4051], ["P", 0.7911, 0.7161, 0.7885], ["O", 0.7205, 0.5325, 0.9539], ["O", 0.8464, 0.5685, 0.901], ["O", 0.9807, 0.4392, 0.4079]]}, "definitions": "The barrier for holes is the channel's valence edge less the insulator's, and that for electrons is the insulator's conduction edge less the channel's. By our own rule, the glass's valence edge passes over one filled level for every 20 anions, which in oxides usually puts it 0.2 to 0.7 eV under the highest, and with nitrogen can put it further. Its conduction edge passes over up to as many empty levels that are spread over fewer than ten atoms.", "notes_on_the_results": {"caveats": ["The channel has next to no gap in this calculation, and any that the real one has would lower the barrier for electrons."], "why_null": "Most of this design's stacks have no gap, so charge can cross their interfaces and pin the line-up. The mean barriers are left null, as are those of each stack with no gap."}, "run_times": ["r²SCAN and HSE06 on the channel's crystal in our DFT code (8 atoms): 55 s on 16 vCPUs (Intel Xeon).", "melt, quench and vibrations of the glass with PET-MAD, 6 runs (107 atoms): 1,112 to 1,223 s each on 4 vCPUs (Intel Xeon).", "r²SCAN relaxation of the glass in our DFT code, 6 runs (107 atoms): 499 to 1,211 s each on 16 vCPUs (AMD EPYC, Intel Xeon).", "levels of the glass in our DFT code, once with HSE06 and twice with dielectric-dependent PBE0, 6 runs (107 atoms): 245 to 419 s each on 16 vCPUs (AMD EPYC, Intel Xeon).", "melt and quench of the insulator on the channel with PET-MAD, 10 runs (242 atoms): 540 to 1,627 s each on 16 vCPUs (AMD EPYC, Intel Xeon).", "r²SCAN relaxation of the stack in our DFT code, 10 runs (242 atoms): 403 to 957 s each on 16 vCPUs (AMD EPYC, Intel Xeon)."]}